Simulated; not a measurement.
{"formula": "CuMg2V2O8", "space_group": "P2_1/c", "property": "band gap", "method": {"name": "HSE06, without phonons or spin–orbit coupling", "program": "dft", "known_error": "In our tests on nine magnetic oxides of copper, HSE06's gap was always wider than the measured one, by 1.4 eV on average."}, "notes": ["The least direct gap is taken within one spin.", "Excitations within a partly filled d shell can absorb light far below this gap.", "The remaining notes are on the crystal's structure and ground state.", "A crystal with this formula and space group has been made, but this one began from another, predicted structure, and needn't have the same arrangement of atoms.", "r²SCAN can choose the wrong magnetic order, or give one to a crystal that really has none."], "caution": "The crystal's structure or ground state is in some doubt; see the notes after the results.", "structure": {"cell": {"a": 5.781, "b": 8.062, "c": 6.142, "beta": 92.73}, "sites": [["Cu", "2a", 0, 0, 0], ["Mg", "4e", 0.2807, 0.2494, 0.752], ["V", "4e", 0.2353, 0.6303, 0.9846], ["O", "4e", 0.0183, 0.2382, 1.0004], ["O", "4e", 0.2238, 0.5058, 0.7568], ["O", "4e", 0.246, 0.5077, 0.2024], ["O", "4e", 0.4873, 0.7416, 0.9903]], "relaxed_in": "r²SCAN", "starting_structure": "a calculated one from the Open Quantum Materials Database"}, "values": {"band_gap_eV": 3.38, "gap_type": "between opposite spins", "valence_top_at": "Γ", "conduction_bottom_at": "Γ", "least_direct_gap_eV": 3.67, "least_direct_gap_at": "Γ", "sizes_of_the_largest_moments_within_atomic_spheres_μB": {"Cu": 0.75}}, "ground_state": {"method": "r²SCAN", "program": "dft", "energy_above_hull_meV_per_atom": 23, "band_gap_eV": 1.26, "magnetic_order": "ferromagnetic", "kind_of_order_is_decided_in_this_method": false}, "notes_on_the_results": {"notes": ["The valence top is in the majority spin, and the conduction bottom in the other.", "The remaining notes are on the crystal's structure and ground state.", "Another structure of this formula, one from the Materials Project in space group P2_1/c too but with its atoms arranged differently, lies 15 meV per atom below the crystal.", "The magnetic order is undecided, since the lowest states are too close to rank with confidence.", "The gap depends on the order: in r²SCAN and on the same k-points, another state, with opposed spins and no net moment, has a gap that is 0.11 eV wider."]}, "run_times": {"this_property": ["HSE06 single point with band energies (26 atoms, 36 k-points, bands at 7 k-points, spin-polarised): 69 s on 16 vCPUs (AMD EPYC)."]}}